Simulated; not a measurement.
{"formula": "CdFe2O4", "space_group": "Fd-3m", "property": "Raman spectrum", "method": {"name": "harmonic modes at Γ, from force constants by displacements in r²SCAN+U, and Raman tensors by perturbation theory in PBEsol, with Placzek's formula for a powder's areas at 532 nm and 300 K, off resonance", "program": "The DFT code, with our own scripts for the modes, their symmetries and their areas", "known_error": "In our tests on 11 magnets with a gap, ten of them with a U, half of 62 measured Raman lines were met within 1.2%, and nine in ten within 3.8%."}, "notes": ["Strongest means of largest area. Widths aren't calculated, and a narrow line may stand taller.", "At third order the DFT code takes a magnet only in a GGA without a U, whose gap is usually far too narrow, and the response may then be several times too large. So the lines' areas, the permittivity and any longitudinal frequency are unsettled, and nothing that rests on them counts as a value.", "Only a few kinds of bond are examined in naming a mode's motion, so it may also stretch others.", "The magnetic order has less symmetry than the atoms, and the modes are averaged over its domains, so any splitting that it causes is left out.", "Scattering by magnons is left out.", "The remaining notes are on the crystal's structure and ground state.", "In our tests on oxides, the gap in r²SCAN with a U missed measured ones by 0.5 eV on average, and was about as often too wide as too narrow.", "r²SCAN+U can choose the wrong magnetic order, or give one to a crystal that really has none."], "caution": "Some of these results are doubtful; see the notes after them.", "values": {"lines_allowed_by_symmetry": 5, "strongest_line_cm-1": null, "strongest_line_percent_of_area": null, "strongest_line_efficiency_1e-9_per_cm_per_sr": null, "total_efficiency_1e-9_per_cm_per_sr": null, "lines": [{"frequency_cm-1": 127, "symmetry": "T2g", "area_percent_of_strongest": null, "kinetic_energy_and_motion": "Cd 96%"}, {"frequency_cm-1": 343, "symmetry": "Eg", "area_percent_of_strongest": null, "kinetic_energy_and_motion": "O 100%; stretches Fe–O"}, {"frequency_cm-1": 438, "symmetry": "T2g", "area_percent_of_strongest": null, "kinetic_energy_and_motion": "O 97%"}, {"frequency_cm-1": 561, "symmetry": "T2g", "area_percent_of_strongest": null, "kinetic_energy_and_motion": "O 99%"}, {"frequency_cm-1": 664, "symmetry": "A1g", "area_percent_of_strongest": null, "kinetic_energy_and_motion": "O 100%; stretches Cd–O and Fe–O"}], "optical_modes_by_where_symmetry_allows_them": {"Raman": "A1g + Eg + 3T2g", "infrared": "4T1u", "neither Raman nor infrared": "2A2u + 2Eu + T1g + 2T2u"}, "mean_electronic_permittivity_in_PBEsol": null}, "structure": {"origin_choice": 2, "cell": {"a": 8.733}, "sites": [["Cd", "8a", 0.125, 0.125, 0.125], ["Fe", "16d", 0.5, 0.5, 0.5], ["O", "32e", 0.2673, 0.2673, 0.2673]], "relaxed_in": "r²SCAN+U (U = 2.5 eV on Fe)", "starting_structure": "a calculated one from the Materials Project"}, "ground_state": {"method": "r²SCAN+U", "program": "dft", "energy_above_hull_meV_per_atom": 15, "magnetic_order": "antiferromagnetic"}, "notes_on_the_results": {"notes": ["By the unsettled areas, the line of largest area, at 664 cm⁻¹ and of symmetry A1g, has an efficiency of 75896 × 10⁻⁹ per cm and steradian, and 56% of the area of all the lines. Together, they have 136181 × 10⁻⁹ per cm and steradian.", "In the vibration at 664 cm⁻¹, with the largest move of an atom taken as 0.1 Å, the first-order changes of length include +0.05 Å for Fe–O (2.04 Å long) and −0.10 Å for Cd–O (2.15 Å long).", "With a least direct gap of only 0.51 eV in PBEsol, the Raman strengths are rough, and in our test a gap of 1.2 eV gave ZnO the wrong strongest line. They grow fast as a gap narrows, so any error in the gap shows in them, and a laser of 2.33 eV that is near the real gap, or above it, gives other strengths, by resonance.", "A separate calculation of its harmonic spectrum, by frozen waves, found no imaginary mode at its own wavevectors.", "The remaining notes are on the crystal's structure and ground state.", "In its magnetic order, a distortion strains the crystal by up to 0.5%, which is averaged out in the structure that is given."]}, "run_times": {"this_property": ["r²SCAN+U finite-difference Γ-point phonons with their ground state (28 atoms, 75 k-points, spin-polarised): 9.8 min on 16 vCPUs (Intel Xeon).", "PBEsol single point, 2 runs (28 atoms, spin-polarised): 29 s (36 k-points) and 61 s (108 k-points) on 4 vCPUs (Intel Xeon).", "PBEsol DFPT Raman tensors and χ⁽²⁾ with their ground state (28 atoms, 48 k-points, 384-point k-mesh for the field's response in a reduced basis, spin-polarised): 93 min on 16 vCPUs (Intel Xeon).", "PBEsol single point with band energies, 3 runs (28 atoms, 108 k-points, spin-polarised): from 19 s (bands at 6 k-points) to 40 s (bands at 61 k-points) on 16 vCPUs (Intel Xeon), summing to 85 s.", "Together these used 28 vCPU-hours."]}}